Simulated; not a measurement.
{"formula": "Hf12InAl3", "space_group": "P4/mmm", "property": "optical response and colour of a metal", "method": {"name": "r²SCAN", "program": "dft", "known_error": "In our tests on 21 metals, its reflectance near 633 nm missed the measured one by 4 percentage points in the median, but by 19 to 28 in copper, TiN and AuAl₂, and in an earlier test by 38 in VN."}, "notes": ["The spectrum is that of independent particles, without local fields or spin–orbit coupling. The free electrons' damping isn't calculated, but taken as 0.1 eV. The transitions between bands are smeared by 0.1 eV, and their lifetimes, which would smooth peaks and dips, are left out.", "A reflectance is a flat surface's at normal incidence, and the colour is that of its mirror reflection in daylight. They and ε are means over polarisations. The film is free-standing and has that mean ε, and the sunlight is AM1.5G. The sphere is far smaller than the wavelength, and a value for a range is a mean over photon energy. The dip is the lowest clear local minimum from 390 to 750 nm, and its place is only rough.", "The lowest plasmon is taken as the first energy at which ε₁ rises through zero with an ε₂ under 2, or under 5 if that zero is sharp. The strongest peak of energy loss can lie far higher. Over 8 eV ε₁ often grazes zero, so the plasmon can be many eV wide, and another zero could have counted. Its energy hasn't been tested against measurement."], "structure": {"cell": {"a": 4.345, "c": 17.361}, "sites": [["Hf", "1a", 0, 0, 0], ["Hf", "1b", 0, 0, 0.5], ["Hf", "2g", 0, 0, 0.2525], ["Hf", "4i", 0, 0.5, 0.1296], ["Hf", "4i", 0, 0.5, 0.3762], ["In", "1c", 0.5, 0.5, 0], ["Al", "1d", 0.5, 0.5, 0.5], ["Al", "2h", 0.5, 0.5, 0.2521]], "relaxed_in": "r²SCAN", "starting_structure": "a calculated one from the Alexandria database"}, "values": {"unscreened_plasma_energy_of_free_electrons_eV": 3.24, "least_unscreened_plasma_energy_over_polarisations_eV": 3.12, "polarisation_of_plasmon_and_onset": "none, as they are those of the mean ε", "lowest_plasmon_eV": 16.8, "interband_onset_eV": null, "reflectance_percent": {"450 nm": 54, "550 nm": 61, "633 nm": 60, "650 nm": 58}, "permittivity_at_633_nm": {"ε1": 0.63, "ε2": 30}, "dip_in_reflectance": {"wavelength_nm": 690, "reflectance_percent": 56}, "interband_ε2": {"0.5 eV": 60, "0.75 eV": 56, "1 eV": 53, "1.25 eV": 44, "1.5 eV": 31, "2 eV": 30, "3 eV": 16, "5 eV": 7.0}, "colour_CIELAB": {"L*": 82, "a*": -2, "b*": 5, "C*": 5}, "sunlight_absorbed_by_an_opaque_piece_percent": 38, "daylight_through_a_10_nm_film_percent": 18, "width_of_hyperbolic_range_eV": 0.0, "absorption_of_a_small_sphere_in_water_um2_per_um3": {"400 to 700 nm": 14, "700 to 1350 nm": 4.1}, "mean_interband_ε2_from_800_to_2500_nm": 49}, "ground_state": {"method": "r²SCAN", "program": "dft", "energy_above_hull_meV_per_atom": 12, "magnetic_order": "none"}, "notes_on_the_results": {"notes": ["The free electrons' plasma energy is 3.24 eV (3.3 across c and 3.1 along c). The mean ε₁ first rises through zero at 0.44 eV, but with an ε₂ of 70 that is too damped to count as a plasmon. The lowest zero that is sharp, or has little loss, is the plasmon at 16.80 eV.", "Up to 8 eV, the mean ε₂ of the transitions between bands has a local peak of 8.5 at 7.6 eV. It is already over 1 at 0.3 eV, the lowest energy that is looked at, so no onset is given. A clear window, in which it stays under 1 just above the plasmon, is looked for only where the plasmon lies under 5 eV.", "At 633 nm, by axis, ε is −0.66 + 31i across c and 3.2 + 29i along c. Depending on the polarisation, it reflects 61% across c and 58% along c, a contrast of 3 points.", "The absorption of a small sphere of it in water has no strong, clear peak between 0.5 and 5 eV, but rises to 76 μm² per μm³ by 5 eV. The sphere's plasmon needs ε₁ near −3.5 and a small ε₂.", "From 1.95 eV to 2.03 eV, ε₁ is negative for one polarisation and positive for another. But to count as hyperbolic it has to be larger in size than ε₂ in both, and no such range is 0.05 eV wide. Within that stretch it comes nearest at 1.99 eV, where ε is −2.6 + 30i across c and 2.0 + 30i along c."]}, "run_times": {"this_property": ["r²SCAN single point with independent-particle optics (16 atoms, 196 k-points, 98-point k-mesh for the optics, 323 bands, k·p interpolation between the k-points): 3.6 min on 4 vCPUs (AMD EPYC)."]}}